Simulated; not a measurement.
{"material": "P6₃/mmc CuS(0001) on I4/mmm TiGa₃(101)", "family": "joints between two conductors", "design": {"substrate": "TiGa3", "film": "CuS", "fit": 1}, "method": "One abrupt interface between two stoichiometric slabs in vacuum, at 0 K, with the film strained to the substrate. Indices are on the axes of each space group's standard setting. Each crystal was relaxed beforehand in r²SCAN+rVV10 in VASP. The learned potential PET-MAD ranked its faces and endings, and with D3 chose the arrangement, and but for magnetic metals and some other magnets set the film's thinning and inner displacements and each slab's far face, which DFT holds as they are. r²SCAN+rVV10 in our DFT code (PAW, 480 eV, dipole correction) relaxed up to 6 Å on each side of the interface, and the same atoms of each slab alone, for up to three pairs of endings. The values are those of the pair whose joined cell has the lowest energy in that DFT, once their unlike far faces are allowed for. The joined cells have the same atoms, and what one far face costs more than another is taken from single points of the same method, on slabs as wide as one repeat of the ending, which have those far faces, as the potential relaxed them, under the same top. A pair whose interface has other shares of the elements can't be compared in that way. It is placed by its work of separation less the cost of its two cuts, which is the potential's with the bare slabs' gain in DFT taken off, against a pair that differs from it in nothing else, and where two do, against the one that puts it further forward.", "check_against_measurements": {"summary": "The works were compared with published values for 30 pairs. The 6 pairs of solid elements, whose values rest on estimated surface energies, were 0.27 J/m² off (root mean square), but the 24 of a metal on a carbide, nitride or boride, mostly measured as liquid drops and then raised by 28% (the median by which the solid metals' calculated surface energies exceed their liquids' measured surface tensions), were 1.3 J/m² too high on average, and their differences hardly beat predicting none (1.15 against 1.26 J/m²). The work functions of 41 faces, nearly all of elements, were 0.31 eV off, and 0.11 eV too low on average. Works between other compounds, and the distance, are unchecked. About a fifth of the library was added after this comparison: most of its magnets, ordered alloys and semimetals, every crystal of over 24 atoms, and those with Pr, Nd or a noble gas.", "properties": {"work of separation": {"bar": "missed, with an error in a change of 1.18 J/m², against a bar of 0.45 and 1.44 for predicting no change", "least_change_taken_as_resolved": "1.45 J/m²"}, "contact potential": {"bar": "missed, with an error in a change of 0.41 eV, against a bar of 0.30 and 0.82 for predicting no change", "least_change_taken_as_resolved": "0.45 eV"}}}, "warnings": ["Nothing tests how far the two crystals would react in time, or whether this interface could be grown. Other faces, endings or oxygen contents can give very different values."], "caution": "Some of these results are doubtful; see the notes after them.", "substrate": {"formula": "TiGa3", "space_group": "I4/mmm", "lattice_lengths_A": [3.751, 3.751, 8.709], "face": "(101)", "cells_in_the_ending": 1, "outer_planes_before_relaxing": "Ga, Ti at 0.9 Å, Ga at 1.7 Å, Ga at 2.6 Å", "on_the_relaxed_bare_face": "each element's outermost atom lies at a depth of 0.0 Å for Ga and 0.9 Å for Ti", "bare_work_function_eV": 4.49}, "film": {"formula": "CuS", "space_group": "P6_3/mmc", "lattice_lengths_A": [3.755, 3.755, 16.253], "face": "(0001)", "cells_in_the_ending": 1, "outer_planes_before_relaxing": "CuS, Cu at 2.3 Å", "on_the_relaxed_bare_face": "each element's outermost atom lies at a depth of 0.0 Å for Cu and 0.0 Å for S", "note": "The lattice lengths are the unstrained crystal's, and the bare levels the strained film's.", "bare_work_function_eV": 5.52}, "fit": "6 cells of CuS(0001) on 4 of TiGa₃(101), with [11-20] along [010], in 71.1 Å² and 136 atoms; the film is strained by −0.1% and −2.8% in the plane and +0.8% along its normal", "values": {"work_of_separation_J_per_m2": 1.73, "shortest_distance_across_A": 2.35, "contact_potential_eV": 1.02}, "standard_errors": {}, "definitions": {"work_of_separation_J_per_m2": "The energy to part the interface into two relaxed slabs, with the film still strained.", "shortest_distance_across_A": "The shortest distance between an atom of the substrate and one of the film.", "contact_potential_eV": "The film's work function less the substrate's, on the bare faces that join."}, "search": ["the learned potential PET-MAD, with D3's dispersion, relaxed 64 placings of 4 pairs of endings, and has a work of separation of 2.02 J/m² for this one", "TiGa₃ ends, before relaxing and in one cell of its face, in Ga, Ti at 0.9 Å, Ga at 1.7 Å, Ga at 2.6 Å", "CuS ends, before relaxing and in one cell of its face, in CuS, Cu at 2.3 Å"], "other_endings": null, "bonding": "shortest distance across 2.35 Å (S–Ga, the film's atom first); contacts within 1.17 times their covalent radii and 0.7 Å of both atoms' shortest: S–Ga 2.8 per nm² at 2.35 Å, Cu–Ga 14.1 per nm² at 2.40–2.71 Å, S–Ti 5.6 per nm² at 2.43–3.01 Å, Cu–Ti 9.8 per nm² at 2.67–3.07 Å", "structure": {"cell_A": [[3.751, 0.0, 0.0], [0.0, 18.964, 0.0], [0.0, 0.0, 43.2]], "symbols": "Ga Ga Ti Ga Ga Ga Ti Ga Ga Ga Ti Ga Ga Ga Ti Ga Ga Ga Ti Ga Ga Ga Ti Ga Ga Ga Ti Ga Ga Ga Ti Ga Ga Ga Ti Ga Ga Ga Ti Ga Ga Ga Ti Ga Ga Ga Ti Ga Ga Ga Ti Ga Ga Ga Ti Ga Ga Ga Ti Ga Ga Ga Ti Ga Cu S S Cu Cu S Cu S S Cu Cu S Cu S S Cu Cu S Cu S S Cu Cu S Cu S S Cu Cu S Cu S S Cu Cu S Cu S S Cu Cu S Cu S S Cu Cu S Cu S S Cu Cu S Cu S S Cu Cu S Cu S S Cu Cu S Cu S S Cu Cu S", "substrate_atoms": 64, "positions_from_the_learned_potential_A": [[1.88, 13.16, 7.56], [3.75, 11.56, 8.21], [1.87, 9.74, 9.1], [1.88, 12.47, 10.07], [0.0, 10.48, 10.85], [3.75, 13.25, 11.72], [1.88, 11.26, 12.57], [1.88, 14.0, 13.44], [3.75, 12.0, 14.3], [1.89, 10.01, 15.12], [1.91, 12.76, 16.01], [0.02, 10.81, 16.86], [0.08, 13.63, 17.66], [1.96, 11.47, 18.61], [3.72, 9.53, 19.49], [0.16, 12.36, 20.05], [0.0, 17.9, 7.56], [1.87, 16.3, 8.21], [3.75, 14.48, 9.1], [3.75, 17.21, 10.07], [1.88, 15.22, 10.85], [1.87, 17.99, 11.72], [3.75, 16.0, 12.57], [3.75, 18.74, 13.44], [1.88, 16.74, 14.3], [0.01, 14.75, 15.12], [0.02, 17.5, 16.02], [1.92, 15.52, 16.84], [1.9, 18.43, 17.65], [0.05, 16.19, 18.55], [2.03, 14.27, 19.52], [1.92, 17.06, 19.96], [1.88, 3.68, 7.56], [3.75, 2.08, 8.21], [1.87, 0.25, 9.1], [1.88, 2.99, 10.07], [0.0, 1.0, 10.85], [3.75, 3.77, 11.72], [1.88, 1.77, 12.57], [1.88, 4.52, 13.44], [3.75, 2.52, 14.3], [1.87, 0.53, 15.12], [1.84, 3.27, 16.01], [3.73, 1.33, 16.86], [3.68, 4.14, 17.67], [1.8, 1.98, 18.63], [0.03, 0.03, 19.49], [3.62, 2.86, 20.07], [0.0, 8.42, 7.56], [1.87, 6.82, 8.21], [3.75, 5.0, 9.1], [3.75, 7.73, 10.07], [1.88, 5.74, 10.85], [1.87, 8.51, 11.72], [3.75, 6.51, 12.57], [3.75, 9.26, 13.44], [1.88, 7.26, 14.3], [3.74, 5.26, 15.12], [3.73, 8.02, 16.03], [1.83, 6.04, 16.84], [1.86, 8.94, 17.66], [3.7, 6.71, 18.56], [1.72, 4.78, 19.53], [1.83, 7.6, 19.98], [2.75, 14.41, 35.64], [2.75, 16.55, 35.4], [2.75, 16.57, 33.21], [0.88, 15.55, 32.5], [2.78, 14.52, 30.19], [0.9, 15.55, 30.19], [0.9, 15.56, 27.86], [2.78, 16.59, 27.14], [2.74, 16.57, 25.03], [2.65, 14.44, 24.29], [0.28, 15.57, 21.14], [2.2, 14.6, 21.99], [0.87, 11.25, 35.64], [0.87, 13.39, 35.4], [0.88, 13.41, 33.21], [2.75, 12.39, 32.5], [0.9, 11.36, 30.19], [2.78, 12.39, 30.19], [2.78, 12.4, 27.86], [0.9, 13.43, 27.14], [0.79, 13.44, 25.02], [0.87, 11.3, 24.41], [2.29, 12.43, 21.94], [0.46, 11.22, 22.12], [2.75, 8.09, 35.64], [2.75, 10.23, 35.4], [2.75, 10.25, 33.21], [0.88, 9.23, 32.5], [2.78, 8.2, 30.19], [0.9, 9.23, 30.19], [0.9, 9.24, 27.86], [2.78, 10.27, 27.14], [2.74, 10.26, 25.05], [2.81, 8.12, 24.39], [1.39, 9.23, 21.73], [3.22, 8.12, 22.16], [0.87, 4.93, 35.64], [0.87, 7.06, 35.4], [0.88, 7.09, 33.21], [2.75, 6.07, 32.5], [0.9, 5.04, 30.19], [2.78, 6.07, 30.19], [2.78, 6.08, 27.86], [0.9, 7.11, 27.14], [0.94, 7.08, 25.03], [1.04, 4.94, 24.27], [3.5, 6.1, 21.13], [1.57, 5.12, 21.98], [2.75, 1.77, 35.64], [2.75, 3.9, 35.4], [2.75, 3.93, 33.21], [0.88, 2.9, 32.5], [2.78, 1.88, 30.19], [0.9, 2.9, 30.19], [0.9, 2.92, 27.86], [2.78, 3.95, 27.14], [2.91, 3.95, 25.02], [2.8, 1.82, 24.41], [1.33, 2.96, 22.12], [3.18, 1.76, 22.12], [0.87, 17.57, 35.64], [0.87, 0.74, 35.4], [0.88, 0.77, 33.21], [2.75, 18.71, 32.5], [0.9, 17.69, 30.19], [2.78, 18.71, 30.19], [2.78, 18.72, 27.86], [0.9, 0.79, 27.14], [0.93, 0.77, 25.05], [0.87, 17.61, 24.39], [2.31, 18.72, 21.68], [0.48, 17.62, 22.14]], "relaxed_positions_A": [[1.88, 13.16, 7.56], [3.75, 11.56, 8.21], [1.87, 9.74, 9.1], [1.88, 12.47, 10.07], [0.0, 10.48, 10.85], [3.75, 13.25, 11.72], [1.88, 11.26, 12.57], [1.88, 14.0, 13.44], [3.75, 12.0, 14.3], [1.88, 9.99, 15.14], [1.91, 12.75, 16.04], [0.01, 10.78, 16.84], [0.08, 13.61, 17.68], [1.93, 11.46, 18.62], [3.73, 9.52, 19.58], [0.09, 12.31, 20.07], [0.0, 17.9, 7.56], [1.87, 16.3, 8.21], [3.75, 14.48, 9.1], [3.75, 17.21, 10.07], [1.88, 15.22, 10.85], [1.87, 17.99, 11.72], [3.75, 16.0, 12.57], [3.75, 18.74, 13.44], [1.88, 16.74, 14.3], [0.01, 14.74, 15.13], [0.01, 17.5, 16.05], [1.92, 15.52, 16.84], [1.89, 18.39, 17.71], [0.05, 16.16, 18.57], [2.01, 14.23, 19.56], [1.94, 17.06, 20.02], [1.88, 3.68, 7.56], [3.75, 2.08, 8.21], [1.87, 0.25, 9.1], [1.88, 2.99, 10.07], [0.0, 1.0, 10.85], [3.75, 3.77, 11.72], [1.88, 1.77, 12.57], [1.88, 4.52, 13.44], [3.75, 2.52, 14.3], [1.87, 0.51, 15.13], [1.84, 3.27, 16.04], [3.74, 1.3, 16.84], [3.67, 4.13, 17.68], [1.82, 1.98, 18.62], [0.02, 0.03, 19.57], [3.66, 2.82, 20.07], [0.0, 8.42, 7.56], [1.87, 6.82, 8.21], [3.75, 5.0, 9.1], [3.75, 7.73, 10.07], [1.88, 5.74, 10.85], [1.87, 8.51, 11.72], [3.75, 6.51, 12.57], [3.75, 9.26, 13.44], [1.88, 7.26, 14.3], [3.74, 5.26, 15.13], [3.74, 8.02, 16.05], [1.83, 6.04, 16.84], [1.86, 8.91, 17.72], [3.69, 6.68, 18.57], [1.73, 4.74, 19.56], [1.81, 7.58, 20.03], [2.75, 14.4, 35.64], [2.75, 16.54, 35.4], [2.76, 16.56, 33.22], [0.88, 15.54, 32.5], [2.78, 14.51, 30.19], [0.91, 15.54, 30.19], [0.91, 15.55, 27.86], [2.78, 16.58, 27.14], [2.75, 16.57, 25.04], [2.64, 14.44, 24.25], [0.22, 15.64, 21.11], [2.15, 14.61, 21.96], [0.88, 11.24, 35.64], [0.88, 13.38, 35.4], [0.88, 13.4, 33.22], [2.76, 12.38, 32.5], [0.91, 11.35, 30.19], [2.78, 12.38, 30.19], [2.78, 12.39, 27.86], [0.91, 13.42, 27.14], [0.79, 13.44, 25.02], [0.91, 11.31, 24.4], [2.31, 12.44, 22.16], [0.46, 11.2, 22.1], [2.75, 8.08, 35.64], [2.75, 10.22, 35.4], [2.76, 10.24, 33.22], [0.88, 9.22, 32.5], [2.78, 8.19, 30.19], [0.91, 9.22, 30.19], [0.91, 9.23, 27.86], [2.78, 10.26, 27.14], [2.78, 10.26, 25.05], [2.79, 8.12, 24.41], [1.52, 9.25, 21.75], [3.35, 8.11, 22.21], [0.88, 4.92, 35.64], [0.88, 7.05, 35.4], [0.88, 7.08, 33.22], [2.76, 6.05, 32.5], [0.91, 5.03, 30.19], [2.78, 6.06, 30.19], [2.78, 6.07, 27.86], [0.91, 7.1, 27.14], [0.93, 7.08, 25.04], [1.05, 4.96, 24.25], [3.53, 6.14, 21.1], [1.59, 5.12, 21.96], [2.75, 1.76, 35.64], [2.75, 3.89, 35.4], [2.76, 3.92, 33.22], [0.88, 2.89, 32.5], [2.78, 1.87, 30.19], [0.91, 2.89, 30.19], [0.91, 2.91, 27.86], [2.78, 3.94, 27.14], [2.91, 3.96, 25.02], [2.78, 1.83, 24.41], [1.33, 2.97, 22.24], [3.19, 1.75, 22.11], [0.88, 17.56, 35.64], [0.88, 0.73, 35.4], [0.88, 0.76, 33.22], [2.76, 18.7, 32.5], [0.91, 17.68, 30.19], [2.78, 18.7, 30.19], [2.78, 18.71, 27.86], [0.91, 0.78, 27.14], [0.91, 0.78, 25.05], [0.89, 17.6, 24.41], [2.2, 18.74, 21.71], [0.37, 17.62, 22.2]], "largest_force_eV_per_A": 0.032}, "notes_on_the_results": {"warnings": ["The pairs of endings don't all have the same shares of the elements at their interfaces. Between those that differ, the true order depends on the elements' chemical potentials, which the ranking leaves out.", "The comparison with measurements ranked the pairs of endings by their works of separation less the learned potential's costs of cutting their faces, and wasn't repeated with this ranking."], "why_null": "Values of other_endings that aren't known to be sound are left out."}, "run_times": ["structure search with the learned potential PET-MAD and D3 (136 atoms): 289 s on 16 vCPUs (AMD EPYC).", "r²SCAN+rVV10 relaxation of a slab in our DFT code, 7 runs (64 to 136 atoms): 124 to 975 s each on 16 vCPUs (Intel Xeon).", "r²SCAN+rVV10 single point of a slab in our DFT code, 3 runs (136 atoms): 219 to 280 s each on 60 vCPUs (AMD EPYC).", "r²SCAN+rVV10 single point of a slab in our DFT code, 4 runs (64 to 72 atoms): 82 to 250 s each on 16 vCPUs (Intel Xeon).", "r²SCAN+rVV10 single points of two or three slabs that differ in their far faces, for the ranking, in our DFT code (12 to 24 atoms): 72 s on 16 vCPUs (Intel Xeon)."]}